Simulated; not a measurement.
{"formula": "Co2Fe0.5V0.5Al", "space_group": "Fm-3m", "property": "random alloy", "of": {"alloy": "Co2Fe1-xVxAl", "x": 0.5}, "method": {"name": "r²SCAN on a special quasirandom cell of 64 atoms, at 0 K and without the entropy of mixing", "program": "The DFT code, and icet 4.0 for the arrangement", "known_error": "We have no test on such alloys, and in our tests on eight alloys of two metals, the mixing energy missed the measured or fitted one by 17 meV per atom on average, and by 48 in Cu–Au."}, "notes": ["In our tests on metals, r²SCAN made strong magnets' moments 14% too large on average, and gave moments to many that have no magnetic order, which can also shift a mixing energy.", "The distances are means over each shared site's 8 nearest atoms.", "r²SCAN puts the magnetic metals Cr, Fe and Co too low in energy beside many of their compounds, so one that has been made can seem unstable, most of all where that element is among its competing phases. In our tests, the formation energies of CoSb, Co₂P, Zr₂Co, HfCo₂, FeGe, FeSi and Cr₃Si lay about 0.1 to 0.2 eV per atom above measured ones, but those of Pt's alloys with Cr or Fe (CrPt₃, FePt, FePt₃ and Fe₃Pt) lay about as far below."], "structure": {"cell": {"a": 5.694}, "sites": [["Co", "8c", 0.25, 0.25, 0.25], [{"Fe": 0.5, "V": 0.5}, "4a", 0, 0, 0], ["Al", "4b", 0.5, 0.5, 0.5]], "relaxed_in": "r²SCAN", "starting_structure": "one between the relaxed Co2FeAl and Co2VAl, both begun in the structure of Co2FeAl, which is a calculated one from the Materials Project"}, "values": {"mixing_energy_meV_per_atom": 9.1, "interaction_parameter_eV_per_shared_site": 0.145, "formation_energy_eV_per_atom": -0.407, "net_spin_moment_μB_per_atom": 0.87, "mean_sizes_of_spin_moments_in_atomic_spheres_μB": {"Co": 1.21, "Fe": 3.04, "V": 0.13, "Al": 0.05}, "density_g_per_cm3": 7.13, "volume_Å3_per_atom": 11.54, "volume_above_vegards_law_percent": 0.3, "mean_nearest_neighbour_distances_Å": {"Co–Fe": 2.47, "Co–V": 2.46}}, "ground_state": {"method": "r²SCAN", "program": "dft", "energy_above_hull_meV_per_atom": 9}, "notes_on_the_results": {"notes": ["The mixing energy takes the end members on their usual meshes, and would be 8.6 meV per atom with them on the cell's own k-points. In our tests on small cells of metals, the k-points left errors of up to 4 meV per atom in the mixing energy.", "The cell's spins were started in the ferromagnetic order that was found for Co2FeAl, but any on V as they lie in Co2VAl. No other start was tried, so a lower state may exist, and a real alloy's spins may be disordered. The mixing energy is taken from each end member's own lowest state, which for Co2VAl is ferromagnetic.", "Of its spins, 1 of the 1 on V ended against the net moment, and none had turned over.", "The structure is the supercell's average, in Co2FeAl's symmetry, and the atoms lie up to 0.04 Å from its sites. A learned potential took the relaxation's first steps, and DFT finished it.", "The formation energy is relative to ferromagnetic fcc Co (lower in r²SCAN than its usual form), ferromagnetic bcc Fe, bcc V and fcc Al."]}, "run_times": {"this_property": ["r²SCAN single point, 7 runs: from 4 s (4 atoms, 1,024 k-points, light settings) to 24 s (8 atoms, 512 k-points, spin-polarised, light settings) on 4 vCPUs (Intel Xeon), summing to 88 s.", "r²SCAN single point (16 atoms, 256 k-points, spin-polarised, light settings): 9 s on 16 vCPUs (Intel Xeon).", "r²SCAN relaxation (4 atoms, 9×9×9 k-mesh, spin-polarised, 7 steps): 15 s on 4 vCPUs (Intel Xeon).", "r²SCAN relaxation, 3 runs (spin-polarised): from 6 s (4 atoms, 17×17×17 k-mesh, 5 steps) to 11 s (8 atoms, 392 k-points, 7 steps) on 16 vCPUs (Intel Xeon), summing to 25 s.", "r²SCAN single point, 3 runs (spin-polarised, light settings): from 7 s (4 atoms, 1,024 k-points) to 5.5 min (8 atoms, 512 k-points) on 4 vCPUs, summing to 5.9 min.", "r²SCAN single point with band energies, 2 runs (4 atoms, 17×17×17 k-mesh, spin-polarised): 11 s (bands at 5 k-points) and 19 s (bands at 145 k-points) on 4 vCPUs (Intel Xeon).", "The learned potential PET-OMat, first guess at the structure, which DFT may not use (4 atoms): 11 s on 4 vCPUs (AMD EPYC).", "r²SCAN single point, 13 runs: from 4 s (4 atoms, 1,024 k-points, light settings) to 26 s (16 atoms, 256 k-points, spin-polarised, light settings) on 4 vCPUs (AMD EPYC), summing to 2.9 min.", "r²SCAN single point, 2 runs (spin-polarised): 14 s (16 atoms, 432 k-points) and 8.4 min (64 atoms, 5×5×5 k-mesh) on 16 vCPUs (AMD EPYC).", "r²SCAN relaxation (4 atoms, 9×9×9 k-mesh, spin-polarised, 4 steps): 10 s on 4 vCPUs (AMD EPYC).", "r²SCAN relaxation, 5 runs (spin-polarised): from 9 s (4 atoms, 17×17×17 k-mesh, 2 steps) to 7.8 min (64 atoms, 4×4×4 k-mesh, 4 steps) on 16 vCPUs (AMD EPYC), summing to 9.0 min.", "r²SCAN single point with band energies, 2 runs (4 atoms, 17×17×17 k-mesh, spin-polarised): 11 s (bands at 5 k-points) and 17 s (bands at 145 k-points) on 4 vCPUs (AMD EPYC).", "The learned potential PET-OMat, relaxations of the shaken end members, with the choice of their supercell (64 atoms): 18 s on 4 vCPUs (AMD EPYC).", "icet and the learned potential PET-OMat, search for a special quasirandom structure, and its relaxation to start DFT from (64 atoms): 18 s on 4 vCPUs (AMD EPYC).", "Together these used 5.7 vCPU-hours.", "Its runs, timed or not, include those on its pure end members."]}}